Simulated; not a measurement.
{"formula": "PtS", "space_group": "P4_2/m", "property": "point defect", "of": {"defect": "interstitial Li"}, "method": {"name": "HSE06 supercell at one k-point, with the atoms held where r²SCAN left them after a search in PBEsol, and corrected for its size", "program": "VASP 6.6.1, with our DFT code for the band gap and the permittivities, and pydefect 0.10.1 for the correction", "known_error": "This sort of defect wasn't checked systematically, but donors' levels deeper than 0.1 eV were 0.3 eV from measured ones on average, and anion vacancies' 0.5 eV."}, "notes": ["Charges from +1 to −1 were calculated, in a supercell of 64 atoms whose images lie 11.3 Å apart. There, at one mean-value k-point, away from Γ, VASP relaxed eight defect structures with PBEsol, and then, with r²SCAN, the best at each charge that the defect held. A relaxation stops, often at its first step in the second functional, once it is predicted to gain under 4 meV more in the first or 8 meV in the second, and that gain is counted. One that runs out of steps may have up to 50 meV left. The size correction (after Kumagai and Oba) uses a static permittivity of 15.3 to 15.9 by axis, from our DFT code's perturbation theory with r²SCAN. That functional gives this crystal a direct gap of only 0.54 eV, so the permittivity is a rough one, from a coarse k-mesh that avoids the points of high symmetry.", "This method can miss carriers that trap themselves on low-spin Co in its oxides, so it may miss one on Pt here, and a shallow level may in truth be deep.", "Only its likeliest places were calculated, so a lower one may have been missed. Only the nearest neighbours are listed, so longer bonds may be left out.", "A shallow level's depth isn't the hybrid's own, since the model takes its mass and permittivity from the study in r²SCAN.", "The remaining notes are on the crystal's structure and ground state.", "A real form can lie above another if it is made at high pressure or temperature. DFT can also misrank two forms, as r²SCAN puts rutile above anatase, and hcp Co above bcc."], "caution": "Some of these results are doubtful; see the notes after them.", "values": {"host_band_gap_eV": 1.25, "stable_charges": [1, 0], "transition_levels": [{"charges": "+1/0", "above_valence_band_eV": 1.21, "below_conduction_band_eV": 0.04, "kind": "shallow donor"}]}, "structure": {"cell": {"a": 6.45, "c": 6.616}, "sites": [["Pt", "2c", 0, 0.5, 0], ["Pt", "2e", 0, 0, 0.25], ["Pt", "4j", 0.4709, 0.2556, 0], ["S", "8k", 0.1937, 0.3072, 0.2269]], "relaxed_in": "r²SCAN", "starting_structure": "a calculated one from the Materials Project"}, "ground_state": {"method": "r²SCAN", "program": "our DFT code", "energy_above_hull_meV_per_atom": 36, "magnetic_order": "none"}, "notes_on_the_results": {"notes": ["VASP then ran HSE06 on two of the defect's structures and on the perfect cell, with the atoms held. Those are the states that were stable in r²SCAN or might become so, and the hybrid hasn't tested any other charge. The valence-band top is the perfect cell's highest level, moved by r²SCAN's step from its k-point to the true top, and the gap of 1.3 eV is HSE06's by our DFT code. These values leave out spin–orbit coupling, which narrows the ground state's gap by 0.07 eV.", "As the Fermi level rises through the gap, the defect's charge goes from +1 to 0. (+1/0) is shallow: no deeper state of its electron was found, and a hydrogen-like model with a calculated band mass of 0.69 free-electron masses binds it by roughly 0.039 eV. No negative state was found to be stable in the gap.", "Counting from the valence-band top, the study from r²SCAN's energies, in the same gap, has (+1/0) shallow, about 0.039 eV from the conduction-band bottom by a hydrogen-like model.", "At a charge of +1, it has 4 S at 2.32 to 2.59 Å and 4 Pt at 2.37 to 2.53 Å.", "In HSE06 some of the charge is in a band at a charge of 0, so that state is left out.", "These further numbers aren't settled. A state at a charge of 0 isn't counted, since some of the charge is in a band. If it is counted, then by HSE06's own states, at +1 and 0, (+1/0) lies 0.02 eV inside the conduction band. The energy of so spread an electron depends on the cell. At its one k-point, the perfect crystal's lowest empty level lies 0.33 eV above the conduction-band bottom, and the electron gains up to 0.12 eV by exchange with itself.", "The remaining notes are on the crystal's structure and ground state.", "The crystal lies 36 meV per atom above another structure of this formula, a measured one (COD 1011334) in space group P4_2/mmc.", "In r²SCAN, a gap as narrow as this crystal's is often half the real one, or less."]}, "run_times": {"this_property": ["Our DFT code, r²SCAN single point (16 atoms, 36 k-points): 6 s on 4 vCPUs (AMD EPYC).", "Our DFT code, HSE06 single point with band energies (16 atoms, 54 k-points, bands at 5 k-points): 1.7 min on 16 vCPUs (AMD EPYC).", "Our DFT code, r²SCAN single point with band energies (16 atoms, 5×5×5 k-mesh, bands at 4 k-points): 14 s on 4 vCPUs (AMD EPYC).", "Our DFT code, r²SCAN DFPT permittivity and Born charges with their ground state (16 atoms, 32 k-points): 2.5 min on 16 vCPUs (AMD EPYC).", "Our DFT code, r²SCAN DFPT Γ-point phonons with their ground state (16 atoms, 32 k-points): 10 min on 16 vCPUs (AMD EPYC).", "pydefect, finite-size charge corrections, 9 runs: 1 to 3 s each on 4 vCPUs, summing to 15 s.", "Its runs, timed or not, include those on the perfect crystal, and the semilocal search for the defect's structures."]}}